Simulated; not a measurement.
{"formula": "Ca2NiTa2O8", "space_group": "C2/c", "property": "orbital make-up of the electronic states", "method": {"name": "r²SCAN+U (U = 2.4 eV on Ni), with Löwdin's projections of the states", "program": "our DFT code", "known_error": "In our tests on eleven compounds of Cr to Ni, VASP's U, which acts on other orbitals than our DFT code's, gave the d states 1 to 9 points more of the valence edge, in one made the lowest empty state another band's, and moved the d states' centre up by up to 0.4 eV and the anion's p down by up to 0.6 in the five where those were compared, while another choice of orbitals often changes a share by 10 to 60% of itself."}, "notes": ["Our DFT code projects the states on free atoms' orbitals, made orthogonal by Löwdin's method, and our own script averages over energy, so counts and shares are approximate.", "A shell's centre is the mean energy of the middle 80% of its filled states, over all its element's atoms, and its marks are the means around their 10% and 90% points. Its count includes its share of the bonds, so a formally empty shell has one too.", "What a shell has below the lowest energy that is counted, as in the 2s bands of N, O and F, is left out, so its count can be short.", "Energies are from the valence-band top, and states are counted down to −12 eV. A shell may have gaps between its marks, so its centre is a mean and needn't be a level. Weight in a distant band can pull a mark far out, and the centre too.", "The U lowers the filled states of the shell that it acts on and raises the empty ones, so these figures depend on its size.", "The shares of the highest filled and the lowest empty state are means over any states that are degenerate with them. Those within 0.3 eV can differ, since a flatter band nearby can outweigh that state.", "The rest of the states lies in shells that aren't named, such as most elements' outer s, or in no orbital, as between the atoms. Most metals' empty p shells aren't projected on, so their neighbours' counts and shares take in part of that weight.", "The empty d shell of Ca is projected on for the shares, and not for the counts.", "The d shell of Ca is wide enough to take in part of the neighbours' states, so its weight in the filled states can be too high.", "These states are calculated without spin–orbit coupling, which would split Ta 5d.", "The remaining notes are on the crystal's structure and ground state.", "In our tests on oxides of divalent Mn or Ni, the gap in r²SCAN with a U was mostly too narrow, by up to 1.8 eV.", "r²SCAN+U can choose the wrong magnetic order, or give one to a crystal that really has none."], "caution": "The crystal's structure or ground state is in some doubt; see the notes after the results.", "structure": {"cell": {"a": 18.659, "b": 6.214, "c": 5.414, "beta": 91.31}, "sites": [["Ca", "8f", 0.2072, 0.1857, 0.2439], ["Ni", "4e", 0, 0.1321, 0.25], ["Ta", "8f", 0.1096, 0.347, 0.7592], ["O", "8f", 0.056, 0.1413, 0.5856], ["O", "8f", 0.068, 0.3712, 0.0966], ["O", "8f", 0.1804, 0.4443, 0.5078], ["O", "8f", 0.1837, 0.1488, 0.8433]], "relaxed_in": "r²SCAN+U (U = 2.4 eV on Ni)", "starting_structure": "a calculated one from the Materials Project"}, "values": {"filled_shells": {"Ni 3d": {"electrons_per_atom": 8.2, "centre_eV": -2.42, "lower_mark_eV": -4.8, "upper_mark_eV": -0.7}, "Ta 5d": {"electrons_per_atom": 2.4, "centre_eV": -3.65, "lower_mark_eV": -4.9, "upper_mark_eV": -1.7}, "O 2p": {"electrons_per_atom": 5.0, "centre_eV": -2.35, "lower_mark_eV": -4.5, "upper_mark_eV": -0.6}}, "shares_within_0.3_eV_of_the_valence_band_top_percent": {"O 2p": 82, "Ni 3d": 12, "Ta 5d": 2, "Ca 3d": 1, "the rest": 2}, "shares_within_0.3_eV_of_the_conduction_band_bottom_percent": {"Ni 3d": 59, "Ta 5d": 30, "O 2p": 7, "Ca 3d": 1, "the rest": 3}, "shares_of_the_highest_filled_state_percent": {"O 2p": 79, "Ni 3d": 15, "Ta 5d": 3, "Ca 3d": 1, "the rest": 2}, "shares_of_the_lowest_empty_state_percent": {"Ni 3d": 58, "Ta 5d": 34, "O 2p": 4, "the rest": 4}, "other_spins_edge_below_the_valence_band_top_eV": 0.25, "other_spins_edge_above_the_conduction_band_bottom_eV": 0.57, "top_and_bottom_have_opposite_spins": true}, "ground_state": {"method": "r²SCAN+U", "program": "our DFT code", "energy_above_hull_meV_per_atom": 123, "magnetic_order": "ferromagnetic", "kind_of_order_is_decided_in_this_method": false}, "notes_on_the_results": {"notes": ["The remaining notes are on the crystal's structure and ground state.", "The magnetic order is undecided, since the lowest states are too close to rank with confidence.", "The gap depends on the order: in r²SCAN+U and on the same k-points, another state, with opposed spins and no net moment, has a gap that is 0.14 eV wider."]}, "run_times": {"this_property": ["Our DFT code, r²SCAN+U single point with density of states, 2 runs (26 atoms, 5×5×5 k-mesh, 10×10×10 k-mesh for the density of states, spin-polarised): 7.5 to 9.3 min each on 16 vCPUs (AMD EPYC).", "Of these, the runs added for the analysis of the shells (methods run: r²SCAN+U) used 2.5 vCPU-hours.", "Of these, the runs added for the analysis of the band edges (methods run: r²SCAN+U) used 2.0 vCPU-hours.", "A calculation may also rest on runs that weren't added for it."]}}